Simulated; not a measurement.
{"formula": "Sc4InSnC2", "space_group": "P-6m2", "property": "relaxed structure and formation energy", "method": {"name": "r²SCAN", "program": "dft", "known_error": "On alloys and other crystals with few anions or none in our tests, it missed measured formation enthalpies by 0.05 eV per atom and volumes by 1.5% on average. Its competing phases and elements may have used any of our builds. Put on one zero, their energies agreed within 0.13 meV per atom in nine of ten, but about one magnetic run in fifty ended in another state."}, "notes": ["A learned potential took the relaxation's first steps, and DFT finished it. No distortion of lower symmetry was looked for, except any that an order of spins or orbitals brings, so the crystal may be unstable against one.", "The values with spin–orbit coupling rest on a further run, with no atom moved. All the others leave it out.", "The hull is built from a list of measured and predicted phases of these elements, in the same method. Most of those were relaxed by a learned potential and then loosely by DFT, which in a few left the potential's cell as it was.", "In our tests the cohesive energies of 22 transition metals missed by 0.4 eV per atom on average, and a compound carries its elements' errors in proportion.", "The states at the Fermi level are averaged over about 0.1 eV.", "A label such as Sc1 counts that element's sites, in the structure's order.", "Our list of phases has no other structure of this formula, so none was compared.", "r²SCAN puts grey tin, the reference for Sn, about 0.1 eV per atom too far below white tin, the metal (against the real difference in Mehl et al., arXiv:2010.07168). So a metal's formation energy can be about 0.1 eV too high for each Sn atom, as our fit to measured intermetallics also finds, with a wide scatter. That changes its energy above the hull only where elemental Sn is a competing phase."], "structure": {"cell": {"a": 3.364, "c": 15.009}, "sites": [["Sc", "2g", 0, 0, 0.3332], ["Sc", "2h", "1/3", "2/3", 0.171], ["In", "1a", 0, 0, 0], ["Sn", "1d", "1/3", "2/3", 0.5], ["C", "2i", "2/3", "1/3", 0.2536]], "relaxed_in": "r²SCAN", "before_relaxation": {"source": "a calculated one from the Open Quantum Materials Database", "space_group": "P-6m2", "cell": {"a": 3.364, "c": 15.103}, "sites": [["Sc", "2g", 0, 0, 0.3321], ["Sc", "2h", "1/3", "2/3", 0.1707], ["In", "1a", 0, 0, 0], ["Sn", "1d", "1/3", "2/3", 0.5], ["C", "2i", "2/3", "1/3", 0.2525]]}}, "values": {"formation_energy_eV_per_atom": -0.734, "energy_above_hull_meV_per_atom": 3, "cohesive_energy_eV_per_atom": 5.36, "band_gap_eV": 0.0, "states_at_fermi_level_per_eV_per_atom": 0.19, "unenhanced_sommerfeld_coefficient_mJ_per_K2_per_mol_of_atoms": 0.44, "density_g_per_cm3": 4.94, "volume_Å3_per_atom": 18.39, "magnetic_order": "none", "formation_energy_with_spin_orbit_eV_per_atom": -0.735, "band_gap_with_spin_orbit_eV": 0.0, "states_at_fermi_level_with_spin_orbit_per_eV_per_atom": 0.2, "dimensions_of_bonding": 3, "is_polar": false, "nearest_neighbours_Å": {"Sc–C": 2.28, "Sc–Sn": 3.17, "Sc–In": 3.22}, "neighbours": {"Sc1": "3 C at 2.28 Å, 9 Sc (3 at 3.11 and 6 at 3.36 Å) and 3 Sn at 3.17 Å", "Sc2": "3 C at 2.30 Å, 9 Sc (3 at 3.11 and 6 at 3.36 Å) and 3 In at 3.22 Å", "In": "6 Sc at 3.22 Å and 6 In at 3.36 Å [anticuboctahedron]", "Sn": "6 Sc at 3.17 Å and 6 Sn at 3.36 Å [anticuboctahedron]", "C": "6 Sc (3 at 2.28 and 3 at 2.30 Å) [CSc₆ octahedron, angles 86 to 95°]"}, "lowest_mixture_of_other_formulas": [{"formula": "Sc3SnC", "space_group": "Pm-3m", "share_of_atoms": 0.625, "formation_energy_eV_per_atom": -0.898, "structure_is_from": "the Materials Project"}, {"formula": "Sc3InC", "space_group": "Pm-3m", "share_of_atoms": 0.156, "formation_energy_eV_per_atom": -0.812, "structure_is_from": "the Materials Project"}, {"formula": "ScIn3", "space_group": "Pm-3m", "share_of_atoms": 0.125, "formation_energy_eV_per_atom": -0.396, "structure_is_from": "the Materials Project"}, {"formula": "C", "share_of_atoms": 0.094}], "energy_above_that_mixture_meV_per_atom": 3}, "notes_on_the_results": {"notes": ["Through its 3 C, each Sc shares edges with 3 Sc, and corners with 9 Sc (Sc–C–Sc 94 to 179°). That count leaves out In and Sn.", "The formation energy is relative to hcp Sc (ferromagnetic in r²SCAN, unlike the real metal; the moments lower that metal by about 40 meV per Sc atom), tetragonal In, grey Sn and graphite.", "No lower state came from starting with parallel spins."]}, "run_times": {"relaxation_and_ground_state": ["The learned potential PET-MAD, first guess at the structure, which DFT may not use (8 atoms): 17 s on 4 vCPUs (AMD EPYC).", "r²SCAN single point, 5 runs (8 atoms): from 10 s (363 k-points, light settings) to 23 s (900 k-points) on 4 vCPUs (AMD EPYC), summing to 81 s.", "r²SCAN relaxation (8 atoms, 363 k-points, 5 steps): 20 s on 4 vCPUs (AMD EPYC).", "r²SCAN single point with band energies (8 atoms, 432 k-points, bands at 148 k-points): 34 s on 4 vCPUs (AMD EPYC).", "r²SCAN single point with density of states (8 atoms, 162 k-points, 1,296-point k-mesh for the density of states): 20 s on 4 vCPUs (AMD EPYC).", "r²SCAN+SOC single point with density of states (8 atoms, 162 k-points, 1,296-point k-mesh for the density of states): 21 s on 16 vCPUs (AMD EPYC).", "Together these used 17 vCPU-minutes."]}}